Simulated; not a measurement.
{"property": "formation energy and charge levels of a defect in a 2D semiconductor or insulator", "host": "monolayer MoSSe (Janus 2H)", "formula": "MoSSe", "defect": "Ge on a site of S", "symbol": "Ge_S", "series": ["Atoms on a site of S, in monolayer MoSSe, with what is put in changing", "Monolayers with Ge on the site of an anion, with the host changing"], "method": "Plane-wave PAW DFT in our DFT code, on a free-standing monolayer that repeats only in its plane, with no symmetry and no vibrations. r²SCAN+rVV10 made 85 rough relaxations in a cell of 48 sites at one k-point, from different sites, remade bonds, random moves and net spins, and from the lowest neutral shapes among 120 relaxations in a learned potential. The search had no starts from the learned potential PET-MAD. In 3,051 other cases its starts gave a neutral form over 0.1 eV (4% of a typical gap) below the other first starts' in 1.0%, and such a form of another defect in 2.4%. That test covered only neutral states. r²SCAN+rVV10 relaxed the lowest few at each charge in the main cell of 108 sites at Γ, and HSE06, which has no dispersion here, relaxed the lowest few of those, and each charge's shape at the next. r²SCAN+rVV10 also tried HSE06's lowest. rev-vdW-DF2 relaxed only r²SCAN+rVV10's lowest, or failing that HSE06's. Each of these three functionals has its own lattice, which is held. Forces were brought under 0.025 eV/Å. The charges from −2 to +2 were tried. The screened hybrid is a single point on HSE06's structure. It is r²SCAN with a share of exact exchange that follows the sheet's calculated screening, from 6% at short range to 100% at long range. Spin–orbit coupling is only in the values that name it, which are single points with any moment along the normal. Each listed charge's lowest state in the main cell was tested by our DFT code's search for lower electronic states. A charged cell is corrected to a lone defect by our own form of the dielectric-slab correction (after Komsa and others, Phys. Rev. X 4, 031044), with r²SCAN+rVV10's static polarisabilities and the far atoms' potentials.", "lab_check_and_known_error": "This kind missed its lab check for levels, sites and ionisation energies, and passed it for the type of doping. The levels were measured by tunnelling in Mo and W dichalcogenides on substrates, while these sheets are free, and are themselves uncertain by 0.1 to 0.35 eV. With spin–orbit shifts added, HSE06's one-electron levels missed 21 measured depths by 0.30 eV on average (14% of the gap, against a mark of 10%), mostly by being shallower, and ordered 87% of clearly different pairs rightly. Its charge transition levels missed 12 by 0.29 eV (15%), the screened hybrid's by 0.27 (14%), and both ordered only 55% rightly. HSE06 had the measured type of doping in 24 of 26 cases, and the site, shape or spin in 10 of 14, some of them measured on thicker crystals, and two hosts' ionisation energies missed by 3% on average. Before doubtful measurements were set aside those were 25 of 29, 10 of 15 and, for three hosts, 6%. No formation energy was checked against a measurement. In r²SCAN+rVV10, and mostly in Mo and W dichalcogenides, a cell about twice as large moved formation energies and levels by 0.02 eV on average (under 1% of the mean energy or gap), though a shallow carrier's can move by 0.2. In that functional VASP repeated 49 formation energies to 0.02 eV on average (0.7% of their mean size), and 99 levels to under 0.01 eV (0.3% of the gap). In 59 cases from across this kind, a search with three times the starts found an HSE06 state that was over 0.1 eV lower (4% of a typical gap) at 10 of 195 charges, by up to 0.85 eV, though at none in a Mo or W dichalcogenide.", "definitions": "A defect counts as named while its guests stay near their sites and no other atom leaves its own by most of a bond. Other defects of the same atoms, such as swaps, weren't searched in full. Charge transition levels are thermodynamic, between the lowest shapes and spins found at each charge, and include the weakly screened energy of charging a sheet in vacuum. Of the band gaps, only the screened hybrid's and G₀W₀'s have that energy too, so a level just beyond another method's edge (a negative depth) can be inside a free sheet's gap. The screened hybrid's depths can be a few tenths of an eV too large, as its gap is mostly wider than G₀W₀'s and lacks spin–orbit coupling. A substrate or a dielectric would narrow the gap, and make donors and acceptors shallower. A carrier spreads over the cell if its mean weight on the outer half of the atoms is over 60% of that on all. A charge that is only such a carrier isn't counted, and a method that doesn't hold a charge has no value for its levels. A defect that is positive at mid-gap acts as a donor, and one that is negative as an acceptor, while a neutral one may still be a deep trap. There two charges are given where a level lies within 0.1 eV, and a neutral defect's spread carrier counts as given up. The screening length is 2π times the in-plane polarisability. One-electron levels are Kohn–Sham eigenvalues above that method's valence band, aligned by the far atoms with no charge correction. They're among the ten bands on either side of the last filled one, less those that spread over the cell. Without spin or spin–orbit coupling each holds two electrons. HSE06's solid reservoirs have r²SCAN+rVV10's cells, which are scaled to its own minimum unless they hold layers, chains or molecules. In a limit that is rich in one of the host's elements, the monolayer sets the other's, and no further compound is considered. A method in which the monolayer is unstable against its elements has no such limits. Heights count from the bent sheet, and nearest atoms are in Å from the defect's middle, with z along the normal. Moments are Hirshfeld's. A small v is a vacancy.", "notes": ["Ge_S(0) has another spin within 0.05 eV in HSE06, so its spin is undecided."], "host_values": {"vacuum": "Energies count from the mean of the two faces' vacuum levels. In HSE06 that of the S face, at positive z, lies 0.78 eV above the Se face's.", "lattice_constants_Å": {"HSE06": [3.215], "r²SCAN+rVV10": [3.237], "rev-vdW-DF2": [3.236]}, "bonds_in_HSE06_Å": {"Mo–S": [2.4], "Mo–Se": [2.5]}, "band_gap_eV": {"HSE06": 2.1, "screened hybrid": 2.59, "r²SCAN+rVV10": 1.67, "rev-vdW-DF2": 1.61, "r²SCAN+rVV10 with spin–orbit coupling": 1.6, "G₀W₀ from r²SCAN, on HSE06's structure": 2.33}, "valence_band_from_the_vacuum_eV": {"HSE06": -6.07, "screened hybrid": -6.33, "r²SCAN+rVV10": -5.88, "rev-vdW-DF2": -5.86, "r²SCAN+rVV10 with spin–orbit coupling": -5.82}, "static_screening_length_in_r²SCAN+rVV10_Å": 46.3, "formation_energy_eV_per_formula_unit": {"HSE06": -2.58, "r²SCAN+rVV10": -2.38, "rev-vdW-DF2": -2.23}}, "formation_energy_when_neutral_eV": {"from diamond-structure Ge and α-S": {"HSE06": 3.44, "r²SCAN+rVV10": 3.47, "rev-vdW-DF2": 3.25}}, "charge_with_the_Fermi_level_at_mid_gap": {"HSE06": "0 or -1", "screened hybrid": "0 or -1", "r²SCAN+rVV10": "0 or -1", "rev-vdW-DF2": "0"}, "charges_stable_within_the_gap": {"HSE06": [1, 0, -1], "screened hybrid": [1, 0, -1]}, "charge_transition_levels": [{"transition": "(+2/+1)", "from_the_vacuum_eV": {"HSE06": -6.46, "screened hybrid": -6.47, "r²SCAN+rVV10": -6.48, "rev-vdW-DF2": -6.51, "r²SCAN+rVV10 with spin–orbit coupling": -6.48}, "above_the_valence_band_eV": {"HSE06": -0.39, "screened hybrid": -0.13, "r²SCAN+rVV10": -0.6, "rev-vdW-DF2": -0.65, "r²SCAN+rVV10 with spin–orbit coupling": -0.66}, "below_the_conduction_band_eV": {"HSE06": 2.5, "screened hybrid": 2.72, "r²SCAN+rVV10": 2.27, "rev-vdW-DF2": 2.26, "r²SCAN+rVV10 with spin–orbit coupling": 2.26}}, {"transition": "(+1/0)", "from_the_vacuum_eV": {"HSE06": -5.87, "screened hybrid": -5.81, "r²SCAN+rVV10": -5.95, "rev-vdW-DF2": -5.82, "r²SCAN+rVV10 with spin–orbit coupling": -5.95}, "above_the_valence_band_eV": {"HSE06": 0.2, "screened hybrid": 0.53, "r²SCAN+rVV10": -0.07, "rev-vdW-DF2": 0.04, "r²SCAN+rVV10 with spin–orbit coupling": -0.14}, "below_the_conduction_band_eV": {"HSE06": 1.91, "screened hybrid": 2.06, "r²SCAN+rVV10": 1.74, "rev-vdW-DF2": 1.57, "r²SCAN+rVV10 with spin–orbit coupling": 1.73}}, {"transition": "(0/-1)", "from_the_vacuum_eV": {"HSE06": -4.97, "screened hybrid": -5.04, "r²SCAN+rVV10": -4.99, "rev-vdW-DF2": -4.95, "r²SCAN+rVV10 with spin–orbit coupling": -4.99}, "above_the_valence_band_eV": {"HSE06": 1.09, "screened hybrid": 1.29, "r²SCAN+rVV10": 0.89, "rev-vdW-DF2": 0.91, "r²SCAN+rVV10 with spin–orbit coupling": 0.83}, "below_the_conduction_band_eV": {"HSE06": 1.01, "screened hybrid": 1.3, "r²SCAN+rVV10": 0.78, "rev-vdW-DF2": 0.7, "r²SCAN+rVV10 with spin–orbit coupling": 0.77}}, {"transition": "(-1/-2)", "from_the_vacuum_eV": {"HSE06": -3.72, "screened hybrid": -3.74, "r²SCAN+rVV10": -3.76, "rev-vdW-DF2": -3.91, "r²SCAN+rVV10 with spin–orbit coupling": -3.75}, "above_the_valence_band_eV": {"HSE06": 2.34, "screened hybrid": 2.59, "r²SCAN+rVV10": 2.12, "rev-vdW-DF2": 1.95, "r²SCAN+rVV10 with spin–orbit coupling": 2.06}, "below_the_conduction_band_eV": {"HSE06": -0.24, "screened hybrid": 0.0, "r²SCAN+rVV10": -0.46, "rev-vdW-DF2": -0.34, "r²SCAN+rVV10 with spin–orbit coupling": -0.46}}], "agreement_of_the_methods": "HSE06, r²SCAN+rVV10 and rev-vdW-DF2 agree on the sign of the formation energy from the elements, and span 0.22 eV, or 6% of the largest. HSE06, screened hybrid, r²SCAN+rVV10 and rev-vdW-DF2 agree on its charge at mid-gap, though a level lies close to there. From the vacuum, the 4 functionals' (+2/+1) levels span 0.05 eV, or 2% of HSE06's gap. From the vacuum, the 4 functionals' (+1/0) levels span 0.14 eV, or 7% of HSE06's gap. From the vacuum, the 4 functionals' (0/-1) levels span 0.09 eV, or 4% of HSE06's gap. From the vacuum, the 4 functionals' (-1/-2) levels span 0.19 eV, or 9% of HSE06's gap.", "states": [{"charge": 2, "method": "HSE06", "net_spin_μB": 0, "structure": "One Ge lies 1.02 Å outwards and 1.09 Å sideways from a site of S, with 2 S at 2.49 Å and 1 Mo at 2.72 Å. From it, that site's other neighbours are 2 Mo at 3.62 Å.", "Bader_charges_e": ["Ge +0.70"], "one_electron_levels_in_the_gap_eV": {"HSE06": ["1.09: empty, 66% on Mo, 15% on S, 14% on Se", "1.25: empty, 62% on Mo, 17% on S, 13% on Se, 8% on Ge", "1.92: empty, 49% on Mo, 19% on Ge, 18% on S, 15% on Se", "2.01: empty, 64% on Mo, 15% on Se, 14% on S, 7% on Ge"], "r²SCAN+rVV10 with spin–orbit coupling": ["0.60 (×2): empty", "0.74 (×2): empty", "1.40 (×2): empty", "1.50 (×2): empty"]}, "charge_correction_eV": 3.06, "nearest_atoms": ["Ge 0.47 0.27 2.59", "Mo -0.46 -2.10 0.02", "Mo -2.05 0.66 0.02", "Mo 1.11 0.64 -0.04", "S 2.67 -0.29 1.57", "S 1.08 2.46 1.57", "S -3.62 -0.26 1.55", "S -2.04 -3.00 1.55", "S 1.10 -3.01 1.57", "S -2.06 2.46 1.57", "Se -0.48 -0.28 -1.67"], "next_states_found": [{"higher_by_eV": {"HSE06": 0.03}, "net_spin_μB": 0, "structure": "One Ge lies 0.95 Å outwards and 1.01 Å sideways from a site of S, with 2 S at 2.50 Å and 2 Mo at 2.96 Å. From it, that site's other neighbours are 1 Mo at 3.80 Å."}]}, {"charge": 1, "method": "HSE06", "net_spin_μB": 1, "structure": "One Ge lies 0.69 Å outwards and 0.58 Å sideways from a site of S, with 3 Mo at 2.80 (×2) and 3.28 Å.", "largest_moments_μB": ["Mo 0.39", "Mo 0.38", "Ge 0.13", "Mo -0.08"], "Bader_charges_e": ["Ge +0.46"], "one_electron_levels_in_the_gap_eV": {"HSE06": ["0.16: up, filled, 57% on Mo, 17% on S, 15% on Se, 11% on Ge", "1.09: up, empty, 57% on Mo, 16% on S, 14% on Ge, 13% on Se", "1.13 (×2): down, empty, 56% on Mo, 16% on Ge, 15% on S, 14% on Se"], "r²SCAN+rVV10 with spin–orbit coupling": ["0.08: filled", "0.60 (×2): empty", "0.63: empty"]}, "charge_correction_eV": 0.76, "nearest_atoms": ["Ge 0.00 0.00 2.24", "Mo 2.07 1.20 0.01", "Mo -1.08 1.24 -0.02", "Mo 0.53 -1.54 -0.02", "S -1.07 -2.41 1.57", "S -2.64 0.30 1.57", "S 2.05 3.02 1.55", "S 3.63 0.28 1.55", "S -1.09 3.05 1.55", "S 2.09 -2.45 1.55", "Se 0.50 0.30 -1.69", "Mo -2.69 -1.54 0.04"], "next_states_found": [{"higher_by_eV": {"HSE06": 0.2}, "net_spin_μB": 3, "structure": "One Ge lies 0.31 Å outwards from a site of S, with 3 Mo at 2.63 Å."}, {"higher_by_eV": {"HSE06": 0.28}, "net_spin_μB": 1, "structure": "One Ge lies 0.10 Å inwards and 0.09 Å sideways from a site of S, with 3 Mo at 2.41, 2.43 and 2.51 Å."}]}, {"charge": 0, "method": "HSE06", "net_spin_μB": 0, "structure": "One Ge lies 0.14 Å inwards from a site of S, with 3 Mo at 2.44 Å and 1 Se at 2.88 Å.", "Bader_charges_e": ["Ge +0.17"], "one_electron_levels_in_the_gap_eV": {"HSE06": ["0.07: filled, 70% on Mo, 13% on S, 13% on Se", "1.36: empty, 43% on Ge, 34% on Mo, 15% on S, 9% on Se"], "r²SCAN+rVV10 with spin–orbit coupling": ["0.08 (×2): filled", "0.85 (×2): empty"]}, "nearest_atoms": ["Ge 0.00 0.00 1.50", "Mo 0.00 -2.02 0.13", "Mo 1.75 1.01 0.13", "Mo -1.75 1.01 0.14", "Se 0.00 0.00 -1.38", "S -1.65 2.85 1.65", "S 1.64 2.85 1.65", "S -3.29 0.00 1.65", "S -1.65 -2.85 1.65", "S 1.65 -2.85 1.65", "S 3.29 0.00 1.65"], "next_states_found": [{"higher_by_eV": {"HSE06": 0.0}, "net_spin_μB": 2, "structure": "One Ge lies 0.54 Å outwards from a site of S, with 3 Mo at 2.79 Å."}, {"higher_by_eV": {"HSE06": 0.08}, "net_spin_μB": 2, "structure": "One Ge lies 0.20 Å outwards and 0.10 Å sideways from a site of S, with 3 Mo at 2.51, 2.57 and 2.63 Å."}]}, {"charge": -1, "method": "HSE06", "net_spin_μB": 1, "structure": "One Ge lies 0.11 Å outwards from a site of S, with 3 Mo at 2.53 Å.", "largest_moments_μB": ["Ge 0.55", "Mo 0.08", "Mo 0.08", "Mo 0.08"], "Bader_charges_e": ["Ge +0.07"], "one_electron_levels_in_the_gap_eV": {"HSE06": ["0.26 (×3): up, filled, 53% on Mo, 20% on Ge, 15% on S, 12% on Se", "0.37 (×2): down, filled, 56% on Mo, 15% on Ge, 14% on S, 14% on Se", "1.72: down, empty, 43% on Ge, 36% on Mo, 14% on S, 8% on Se"], "r²SCAN+rVV10 with spin–orbit coupling": ["0.19: filled", "0.23: filled", "0.28: filled", "0.32: filled", "0.37: filled", "1.26: empty"]}, "charge_correction_eV": 0.72, "nearest_atoms": ["Ge 0.00 0.00 1.72", "Mo 0.00 -1.92 0.08", "Mo 1.67 0.96 0.08", "Mo -1.67 0.96 0.08", "Se 0.00 0.00 -1.52", "S 1.62 -2.80 1.61", "S 3.23 0.00 1.61", "S 1.61 2.80 1.61", "S -3.23 0.00 1.61", "S -1.62 -2.80 1.61", "S -1.61 2.80 1.61"], "next_states_found": [{"higher_by_eV": {"HSE06": 0.18}, "net_spin_μB": 1, "structure": "One Ge lies 0.43 Å outwards and 0.11 Å sideways from a site of S, with 3 Mo at 2.68 (×2) and 2.78 Å."}]}, {"charge": -2, "method": "HSE06", "net_spin_μB": 0, "structure": "One Ge lies 0.33 Å outwards from a site of S, with 3 Mo at 2.64 Å.", "Bader_charges_e": ["Ge +0.03"], "one_electron_levels_in_the_gap_eV": {"HSE06": ["0.00: filled, 58% on Mo, 27% on S, 14% on Se", "0.79 (×2): filled, 55% on Mo, 17% on Ge, 14% on S, 14% on Se", "0.82: filled, 46% on Ge, 35% on Mo, 12% on S, 6% on Se"], "r²SCAN+rVV10 with spin–orbit coupling": ["0.02 (×2): filled", "0.69 (×2): filled", "0.74 (×2): filled", "0.80 (×2): filled"]}, "charge_correction_eV": 3.02, "nearest_atoms": ["Ge 0.00 0.00 1.91", "Mo 0.00 -1.87 0.04", "Mo -1.62 0.94 0.04", "Mo 1.62 0.93 0.04", "S -1.59 2.77 1.58", "S 1.60 -2.76 1.58", "S 3.19 0.00 1.58", "S 1.59 2.77 1.58", "S -3.19 0.00 1.58", "S -1.60 -2.76 1.58", "Se 0.00 0.00 -1.61"]}], "lowest_neutral_shapes_of_the_search": [{"method": "r²SCAN+rVV10, roughly, in the small cell", "above_the_lowest_eV": 0.0, "net_spin_μB": 0, "structure": "One Ge lies 0.14 Å inwards from a site of S, with 3 Mo at 2.44 Å."}, {"method": "r²SCAN+rVV10, roughly, in the small cell", "above_the_lowest_eV": 0.03, "net_spin_μB": 2, "structure": "One Ge lies 0.52 Å outwards from a site of S, with 3 Mo at 2.79 Å."}, {"method": "r²SCAN+rVV10, roughly, in the small cell", "above_the_lowest_eV": 0.06, "net_spin_μB": 2, "structure": "One Ge lies 0.18 Å outwards and 0.10 Å sideways from a site of S, with 3 Mo at 2.54 (×2) and 2.65 Å."}], "run_times": ["r²SCAN+rVV10 single point in our DFT code (48 atoms): 18 s on 4 vCPUs (AMD EPYC).", "r²SCAN+rVV10 rough relaxations of the search, up to eight in turn, in our DFT code, 20 runs (48 atoms): 65 to 1,112 s each on 4 vCPUs (AMD EPYC 9755).", "relaxations with a learned potential, and not DFT (48 atoms): 8 s on one shared H100.", "r²SCAN+rVV10 single point in our DFT code, 7 runs (108 atoms): 32 to 174 s each on 16 vCPUs (AMD EPYC, AMD EPYC 9755).", "r²SCAN+rVV10 relaxation in our DFT code, 14 runs (108 atoms): 91 to 377 s each on 16 vCPUs (AMD EPYC 9755).", "HSE06 single point in our DFT code (108 atoms): 18 s on one H200.", "HSE06 relaxation in our DFT code, 19 runs (108 atoms): 13 to 32 s each on one H100.", "HSE06 search for a lower electronic state in our DFT code, 7 runs (108 atoms): 34 to 56 s each on one H100.", "r²SCAN+rVV10 search for a lower electronic state in our DFT code, 7 runs (108 atoms): 354 to 737 s each on 16 vCPUs (AMD EPYC 9755, Intel Xeon Platinum 8488C).", "screened hybrid single point in our DFT code (108 atoms): 24 s on one H200.", "screened hybrid single point with a search for a lower electronic state in our DFT code, 5 runs (108 atoms): 39 to 88 s each on one H100.", "rev-vdW-DF2 single point in our DFT code (108 atoms): 30 s on 16 vCPUs (AMD EPYC).", "rev-vdW-DF2 relaxation with a search for a lower electronic state in our DFT code, 5 runs (108 atoms): 96 to 470 s each on 16 vCPUs (AMD EPYC 9755).", "r²SCAN+rVV10 spin–orbit single point in our DFT code (108 atoms): 14 s on one H200.", "r²SCAN+rVV10 spin–orbit single point with a search for a lower electronic state in our DFT code, 5 runs (108 atoms): 18 to 39 s each on one H100."]}